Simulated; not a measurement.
{"step": "SiFI2* → SiI2* + F*", "face": "HfSi(210)", "about": "Part of a network of reactions for the thermal atomic layer deposition of HfSi on itself. The slab was cut from the crystal at rev-vdW-DF2's lattice (a = 6.878, b = 3.778, c = 5.234 Å), and is 6.0 Å thick, with its lowest 42% of atoms held and Si outermost. In rev-vdW-DF2 it had the lowest surface energy of 39 endings of 9 low-index faces that aren't polar, each in its smallest cell, at chemical potentials midway between those of the film's equilibria with its two neighbouring solids. In rev-vdW-DF2's tests of this slab with Cl, CO and an adatom, a finer k-mesh than the energies' moved an energy of adsorption by up to 0.004 eV (0.2%), a wider cell (where the site was the same) by 0.009 eV (0.5%), and more held layers by 0.07 eV (4.1%), where the percentages are of those energies' mean size.", "method": "Plane-wave PAW DFT in our DFT code. rev-vdW-DF2 made the structures and vibrations, from starts that learned potentials proposed, and r²SCAN+rVV10, optB88-vdW and RPBE are single points on those structures. optB88-vdW is close kin to rev-vdW-DF2, so their agreement shows little, and RPBE has no dispersion, so it binds large fragments too weakly. A star marks what is adsorbed. Each fragment is alone in its cell on a clean face, where a film that grows is crowded and rough. Energies are electronic, with no zero-point energy unless they say so. The slab is Hf24Si24, with its lowest 20 atoms held, in a cell of 1.07 nm² by 22.5 Å, with a dipole correction. Its k-mesh is 2×2 shifted for structures and 3×3 for energies, which are extrapolated from a Gaussian smearing of 0.2 eV. Each energy had a search for lower electronic states. rev-vdW-DF2's also tested for a magnet, and the other methods have spin only where it found one. Wavenumbers are with the slab held still, so by the reduced mass the stretch of a bond to one of its atoms is too low, by up to about half where that atom is much the lighter. Reactants and products are each at their lowest found, and apart, from runs that aren't among those timed here. Atoms count as bonded within 1.22 times the sum of their covalent radii plus 0.1 Å, and hollows of different stacking aren't told apart.", "search": "The learned potential PET-MAD began 18 scans and 40 guesses with the bonds half made, and refined the lowest, which it also tried at 24 other places. Another learned potential climbed from 32 copies of the lowest tops. DFT tried 3 of the lowest paths, and a lower one may exist. Moves between sites and conformers are taken to be faster than the step. One calculator jumped between all these structures, which is the likely cause of any warning on its trajectory's energy.", "known_errors": ["Against 15 barriers of small molecules on Ru, Rh, Ir and NiAl, derived from measurements (three are those of functionals that match molecular beams, one of them RPBE), the mean absolute error was 0.41 eV (46% of the mean size) in rev-vdW-DF2, 0.50 (55%) in r²SCAN+rVV10, 0.35 (39%) in optB88-vdW and 0.16 (18%) in RPBE. On average rev-vdW-DF2 put the 7 from the gas 0.56 eV (77%) too low, the 5 splittings on the surface 0.29 eV (31%) too low and the 3 recombinations 0.28 eV (22%) too high. In rev-vdW-DF2, 29 differences between them of over 0.2 eV (0.87 on average) were 58% off, and 86% had the right sign. So rev-vdW-DF2 missed our pass mark (0.2 eV and 25%, with differences under 50% off and 85% right in sign). RPBE met it. Trends between faces are barely tested. No measured case had a halogen, a precursor or a large ligand, or was on Mo or a silicide.", "A random 162 steps were searched again on PET-MAD alone, about three times as hard and from another seed. In rev-vdW-DF2 its top was over 0.1 eV lower (about 14% of a typical barrier) in 24, and that much higher in 11. Only 10 of the lower ones were converged saddles that lead to the products, and those were at most 0.5 eV lower.", "As a test of the program alone, VASP made r²SCAN+rVV10 single points on the same structures for 1099 steps of smaller fragments without spin. Its barriers differed from our DFT code's by a mean 0.004 eV (0.6% of their mean size), and by at most 0.03."], "outcome": "The top is a saddle that was converged on DFT's forces, with a negative curvature along its mode. DFT relaxations from its two sides gave the structures before and after it. Those could stop at 0.05 eV/Å, so either may be a shelf and no true minimum.", "top_above_the_reactants_eV": {"rev-vdW-DF2": 0.68, "r²SCAN+rVV10": 0.76, "optB88-vdW": 0.66, "RPBE": 0.59, "range": "0.17 eV, 25% of their mean size (0.10 eV without RPBE)"}, "reaction_energy_eV": {"rev-vdW-DF2": -0.16, "r²SCAN+rVV10": -0.14, "optB88-vdW": -0.19, "RPBE": -0.23, "range": "0.09 eV, 50% of their mean size (0.05 eV without RPBE)", "signs": "agree"}, "rates": {"about": "By transition-state theory, at kT/h over the highest in free energy of the top and the two sides, with no tunnelling, diffusion or count of equivalent paths. Where two fragments meet, a constant is per site, and is to be multiplied by both coverages. The adsorbate's atoms vibrate harmonically on a rigid slab, with imaginary modes and those under 50 cm⁻¹ raised to that, which understates the entropy of what is loosely bound.", "°C": [200, 300, 400], "forward": {"rev-vdW-DF2_zero_point_change_to_the_top_eV": -0.02, "rev-vdW-DF2_prefactor_over_the_top_at_300_°C_per_s": "3.5e+12", "log10_rate_constant_per_s": {"rev-vdW-DF2": [5.5, 6.7, 7.6], "r²SCAN+rVV10": [4.6, 6.0, 7.0], "optB88-vdW": [5.7, 6.9, 7.8], "RPBE": [6.4, 7.5, 8.3], "range": [1.8, 1.5, 1.3], "range_without_RPBE": [1.1, 0.9, 0.8]}}, "backward": {"rev-vdW-DF2_zero_point_change_to_the_top_eV": 0.0, "rev-vdW-DF2_prefactor_over_the_top_at_300_°C_per_s": "1.7e+12", "log10_rate_constant_per_s": {"rev-vdW-DF2": [3.2, 4.8, 5.9], "r²SCAN+rVV10": [2.6, 4.3, 5.5], "optB88-vdW": [3.2, 4.8, 5.9], "RPBE": [3.5, 5.0, 6.1], "range": [0.9, 0.7, 0.6], "range_without_RPBE": [0.6, 0.5, 0.4]}}}, "in_rev-vdW-DF2": {"apart": {"SiFI2*": "Si to 1 Hf; I to 1 Hf (×2)", "F*": "F to 1 Hf", "SiI2*": "I to 1 Hf (×2); Si to 2 Hf and 1 Si"}, "along_the_path": {"before": {"eV_against_the_top_on_the_structures_mesh": -0.28, "parting_F1–Si2_Å": 1.75, "bonded": "F to 1 Hf; Si to 2 Hf; I to 1 Hf"}, "top": {"eV_against_the_top_on_the_structures_mesh": 0.0, "parting_F1–Si2_Å": 2.41, "bonded": "F to 1 Hf; Si to 1 Hf; I to 1 Hf"}, "after": {"eV_against_the_top_on_the_structures_mesh": -0.48, "parting_F1–Si2_Å": 4.37, "bonded": "F to 1 Hf; Si to 2 Hf and 1 Si; I to 1 Hf"}}, "at_the_top": {"bonds_to_the_slab_Å": {"F1–Hf(s)": [2.01], "Si2–Hf(s)": [2.58], "I4–Hf(s)": [3.02]}, "own_bonds_Å": {"Si2–I3": 2.49, "Si2–I4": 2.66}, "bader_charge_e": -0.95, "bader_charges_e": {"F1": -0.74, "Si2": 0.64, "I3": -0.41, "I4": -0.43}, "work_function_eV": {"clean": 4.4, "with_it": 4.78}, "d_band_centre_of_the_bonded_atoms_when_clean_eV": 1.4, "largest_move_of_a_slab_atom_Å": 0.3, "wavenumbers_cm-1": "157i 20 26 38 62 83 97 144 161 238 372 453", "structure_Å": "F1 0.00 0.00 1.80; Si2 0.39 2.37 1.65; I3 1.78 2.31 3.72; I4 -2.00 3.11 2.56; Hf(s) 0.13 -0.49 -0.14; Hf(s) 0.78 2.72 -0.87; Hf(s) -2.24 4.09 -0.29"}}, "run_times": ["a search for a fragment's poses with the learned potential PET-MAD (52 atoms): 198 s on 16 vCPUs (AMD EPYC).", "a search for a step's saddles with the learned potential PET-MAD (52 atoms): 655 s on 16 vCPUs (AMD EPYC).", "rev-vdW-DF2 search for a saddle and its ends in our DFT code, with the learned potential PET-MAD choosing the steps (52 atoms): 1,934 s on 16 vCPUs (Intel Xeon).", "rev-vdW-DF2 relaxation of a slab in our DFT code (48 atoms): 69 s on 16 vCPUs (Intel Xeon).", "rev-vdW-DF2 single point on a slab in our DFT code, with a search for lower electronic states, 3 runs (48 to 52 atoms): 25 to 255 s each on 16 vCPUs (Intel Xeon).", "r²SCAN+rVV10 single point on a slab in our DFT code, with a search for lower electronic states, 2 runs (48 to 52 atoms): 81 to 90 s each on 16 vCPUs (AMD EPYC).", "optB88-vdW single point on a slab in our DFT code, with a search for lower electronic states, 2 runs (48 to 52 atoms): 32 to 50 s each on 16 vCPUs (AMD EPYC).", "RPBE single point on a slab in our DFT code, with a search for lower electronic states, 2 runs (48 to 52 atoms): 24 to 33 s each on 16 vCPUs (AMD EPYC).", "searches for saddles and their ends with a learned potential, and not DFT (52 atoms): 17 s on one shared H100.", "rev-vdW-DF2 force constants of an adsorbate by finite differences in our DFT code (52 atoms): 323 s on 16 vCPUs (AMD EPYC)."]}